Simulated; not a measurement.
{"formula": "Cu3As4O6F6", "space_group": "Cm", "property": "refractive index and optical absorption", "method": {"name": "r²SCAN by independent particles, moved to HSE06's gap, without excitons, local fields, phonons or spin–orbit coupling", "program": "dft", "known_error": "We have no test on magnets, and in our tests on 54 other crystals with direct gaps over 1.2 eV, it missed the refractive index measured below the gap by 3% on average."}, "notes": ["The onsets share the error of HSE06's gap. In our tests on nine magnetic oxides of copper, HSE06's gap was always wider than the measured one, by 1.4 eV on average.", "The remaining notes are on the crystal's structure and ground state.", "r²SCAN binds monovalent Cu in oxides too weakly against divalent Cu and the metal, by about 0.1 eV for each Cu atom in our test against measurement. So it makes Cu₂O unstable against CuO and Cu, though the real one is stable.", "r²SCAN can choose the wrong magnetic order, or give one to a crystal that really has none."], "caution": "Some of these results are doubtful; see the notes after them.", "values": {"refractive_index_at_long_wavelengths": 1.89, "electronic_permittivity": 3.55, "refractive_index_at_589_nm": 1.96, "refractive_index_at_589_nm_by_polarisation": {"nearly perpendicular to the ab plane": 1.9, "along b": 1.95, "at 3° from a": 2.02}, "birefringence_at_long_wavelengths": 0.075, "birefringence_at_589_nm": 0.124, "abbe_number": 13, "onset_of_direct_absorption_at_1_per_μm_eV": 3.46, "onset_above_band_gap_eV": 0.02, "onset_of_direct_absorption_at_10_per_μm_eV": 3.5, "direct_absorption_at_589_nm_per_μm": 0, "efficiency_of_an_ideal_solar_cell_0.5_μm_thick_by_direct_absorption_percent": 1.4}, "structure": {"cell": {"a": 8.225, "b": 11.022, "c": 6.768, "beta": 126.5}, "sites": [["Cu", "2a", 0, 0, 0], ["Cu", "4b", 0.2471, 0.2483, 0.4896], ["As", "2a", 0.1989, 0, 0.7156], ["As", "2a", 0.5403, 0, 0.323], ["As", "4b", 0.1352, 0.3491, 0.9697], ["O", "2a", 0.2944, 0, 0.0342], ["O", "2a", 0.6965, 0, 0.9366], ["O", "4b", 0.1483, 0.3775, 0.246], ["O", "4b", 0.3593, 0.1275, 0.7515], ["F", "4b", 0.0676, 0.1229, 0.2347], ["F", "4b", 0.4204, 0.3773, 0.7562], ["F", "4b", 0.4999, 0.2099, 0.496]], "relaxed_in": "r²SCAN", "starting_structure": "a calculated one from the Alexandria database"}, "ground_state": {"method": "r²SCAN", "program": "dft", "energy_above_hull_meV_per_atom": 48, "magnetic_order": "antiferromagnetic"}, "notes_on_the_results": {"notes": ["Every transition is moved up by 2.99 eV, which makes the least direct gap 3.46 eV, as in HSE06. The band gap in HSE06 is 3.44 eV, and without phonons nothing is absorbed between the two.", "The transition across r²SCAN's least direct gap is weak: its Kane energy 2|p|²/m is 0.02 eV, as a mean over polarisations. No transition at that point up to 3.0 eV higher has a mean Kane energy of 1 eV. But absorption is strong just above that gap, so the transition across the least direct gap doesn't describe the edge.", "Some polarisation reaches 1 per μm at 3.46 eV, and at 3.77 eV all of them do, a spread of 0.31 eV. The first polarisation lies along b and the last perpendicular to the ab plane, 90° apart.", "Up to 10 eV, the mean ε₂, smoothed by 0.1 eV, has peaks of 4.6 at 3.7 eV, 1.5 at 4.4 eV and 4.5 at 9.6 eV.", "The shift exceeds the gap that it corrects, so the strength of the absorption near the edge is uncertain. Where that absorption is strong, the index is uncertain too, even at long wavelengths. In a magnet one shift for all transitions is crude, and those within an ion's own shell, which colour many such crystals, are missing. Local fields, which are strong in a molecule or a molecular ion, would lower the index most along its bonds, and can halve the birefringence.", "The remaining notes are on the crystal's structure and ground state.", "The crystal's relaxation began in space group I-43m with 19 atoms in the primitive cell, and didn't keep that symmetry.", "Against the structure on which the magnetic orders were first compared, the lowest one's relaxation strains the crystal by up to 3.6% and shifts atoms by up to 0.45 Å.", "Without a U, the gap in r²SCAN of a compound with moments on an open d shell can be several times too narrow."]}, "run_times": {"this_property": ["HSE06 single point with band energies (38 atoms, 18 k-points, bands at 5 k-points, spin-polarised): 1.7 min on 32 vCPUs (Intel Xeon).", "r²SCAN single point with independent-particle optics (38 atoms, 256 k-points, 303 bands, k·p interpolation between the k-points, spin-polarised): 7.9 min on 16 vCPUs (AMD EPYC).", "r²SCAN single point with independent-particle optics (38 atoms, 256 k-points, 1 k-point for the optics, 44 empty bands, spin-polarised): 5.0 min on 16 vCPUs (AMD EPYC).", "Together these used 4.4 vCPU-hours."]}}